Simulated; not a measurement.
{"formula": "Ba3SrCu2", "space_group": "C2/m", "property": "orbital make-up of the electronic states", "method": {"name": "r²SCAN+rVV10, with Löwdin's projections of the states", "program": "our DFT code", "known_error": "In our tests on 61 crystals, our DFT code and VASP agreed within 0.05 eV on a centre and 1 point on a share nine times in ten, but another choice of orbitals often changes a share by 10 to 60% of itself, and typically moves a centre by 0.1 eV, or by 0.3 for an early metal's d and 0.7 for a metal's p."}, "notes": ["Our DFT code projects the states on free atoms' orbitals, made orthogonal by Löwdin's method, and our own script averages over energy, so counts and shares are approximate.", "A shell's centre is the mean energy of the middle 80% of its filled states, over all its element's atoms, and its marks are the means around their 10% and 90% points. Its count includes its share of the bonds, so a formally empty shell has one too.", "Energies are from the Fermi level, and states are counted down to −12 eV, or −17 for Ba 5p. A shell may have gaps between its marks, so its centre is a mean and needn't be a level. Weight in a distant band can pull a mark far out, and the centre too.", "Densities of states are of both spins, and are converged to about 5%, except beside narrow peaks and in dips. Those at the Fermi level are averaged over about 0.1 eV, so beside a steep edge they take in its tail.", "The rest of the states lies in shells that aren't named, such as most elements' outer s, or in no orbital, as between the atoms. Most metals' empty p shells aren't projected on, so their neighbours' counts and shares take in part of that weight.", "The empty d shells of Ba and Sr are projected on for the shares, and not for the counts.", "The d shells of Ba and Sr are wide enough to take in part of the neighbours' states, so their weight at the Fermi level can be too high.", "These states are calculated without spin–orbit coupling, which would split Ba 5p.", "The remaining notes are on the crystal's structure and ground state.", "r²SCAN+rVV10 can give a metal moments that are too large, or that the real one lacks, and can choose the wrong order."], "caution": "The crystal's structure or ground state is in some doubt; see the notes after the results.", "structure": {"cell": {"a": 19.877, "b": 4.422, "c": 14.473, "beta": 126.25}, "sites": [["Ba", "4i", 0.0873, 0, 0.451], ["Ba", "4i", 0.0901, 0, 0.9459], ["Ba", "4i", 0.3381, 0, 0.7383], ["Sr", "4i", 0.3368, 0, 0.2325], ["Cu", "4i", 0.2599, 0, 0.4724], ["Cu", "4i", 0.2599, 0, 0.9712]], "relaxed_in": "r²SCAN+rVV10", "starting_structure": "a calculated one from the Alexandria database"}, "values": {"filled_shells": {"Ba 5p": {"electrons_per_atom": 6.0, "centre_eV": -14.48, "lower_mark_eV": -14.7, "upper_mark_eV": -14.3}, "Cu 3d": {"electrons_per_atom": 9.9, "centre_eV": -3.02, "lower_mark_eV": -3.6, "upper_mark_eV": -2.4}}, "states_at_the_fermi_level_per_eV_per_atom": 0.82, "mean_states_per_eV_per_atom_in_ranges_from_the_fermi_level": {"−1.5 to 0 eV": 0.63, "−0.3 to 0 eV": 0.66, "0 to 0.3 eV": 1.0, "0 to 1.5 eV": 1.3}, "shares_at_the_fermi_level_percent": {"Ba 5d": 58, "Sr 4d": 14, "Cu 3d": 2, "the rest": 26}, "states_at_the_fermi_level_per_eV_per_atom_of_its_element": {"Ba 5d": 0.95, "Sr 4d": 0.69, "Cu 3d": 0.05}}, "ground_state": {"method": "r²SCAN+rVV10", "program": "our DFT code", "energy_above_hull_meV_per_atom": 24, "magnetic_order": "ferromagnetic"}, "notes_on_the_results": {"notes": ["Within 1.5 eV of the Fermi level the density of states, per eV and atom and averaged over about 0.1 eV, is highest (1.64) at +0.70 eV. Within 1.5 eV of the Fermi level it is lowest (0.51) at the lower end of that range.", "The remaining notes are on the crystal's structure and ground state.", "A distortion to a lower symmetry shifts atoms by up to 0.01 Å, which is averaged out in the structure that is given."]}, "run_times": {"this_property": ["Our DFT code, r²SCAN+rVV10 single point with density of states, with its SCF unconverged, 2 runs (24 atoms, 192 k-points, 675-point k-mesh for the density of states, spin-polarised): 31 to 35 min each on 16 vCPUs (AMD EPYC).", "Our DFT code, r²SCAN+rVV10 single point with density of states, 2 runs (24 atoms, 192 k-points, 675-point k-mesh for the density of states, spin-polarised): 62 min each on 32 vCPUs (Intel Xeon).", "Together these used 84 vCPU-hours.", "Of these, the runs added for the analysis of the shells (methods run: r²SCAN+rVV10) used 42 vCPU-hours.", "Of these, the runs added for the analysis of the Fermi level (methods run: r²SCAN+rVV10) used 41 vCPU-hours.", "A calculation may also rest on runs that weren't added for it."]}}